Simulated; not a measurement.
{"formula": "Rb3Sc2Br9", "space_group": "P6_3/mmc", "property": "relaxed structure and formation energy", "method": {"name": "r²SCAN+rVV10", "program": "dft"}, "notes": ["A learned potential took the relaxation's first steps, and DFT finished it. No distortion of lower symmetry was looked for, except any that an order of spins or orbitals brings, so the crystal may be unstable against one.", "The hull is built from a list of measured and predicted phases of these elements, in the same method. Most of those were relaxed by a learned potential and then loosely by DFT, which in a few left the potential's cell as it was.", "In our tests the cohesive energies of 22 transition metals missed by 0.4 eV per atom on average, and a compound carries its elements' errors in proportion.", "A label such as Rb1 counts that element's sites, in the structure's order.", "The formation energy is relative to bcc Rb, hcp Sc (ferromagnetic in r²SCAN+rVV10, unlike the real metal; the moments lower that metal by about 40 meV per Sc atom) and solid Br₂.", "Our list of phases has no other structure of this formula, so none was compared.", "The gap of a halide in r²SCAN+rVV10 is typically 25 to 35% too narrow, by our tests."], "values": {"formation_energy_eV_per_atom": -2.017, "energy_above_hull_meV_per_atom": 0, "cohesive_energy_eV_per_atom": 3.75, "band_gap_eV": 3.17, "gap_is_direct": true, "least_direct_gap_eV": 3.17, "density_g_per_cm3": 3.88, "volume_Å3_per_atom": 32.53, "magnetic_order": "none", "dimensions_of_bonding": 3, "is_polar": false, "nearest_neighbours_Å": {"Sc–Br": 2.54, "Rb–Br": 3.68}, "neighbours": {"Rb1": "12 Br (6 at 3.73 and 6 at 3.77 Å) [RbBr₁₂ anticuboctahedron]", "Rb2": "12 Br (3 at 3.68, 6 at 3.74 and 3 at 4.02 Å) [RbBr₁₂ cuboctahedron]", "Sc": "6 Br (3 at 2.54 and 3 at 2.76 Å) [ScBr₆ octahedron, angles 82 to 96°]", "Br1": "2 Sc at 2.76 Å (81° apart) and 4 Rb (2 at 3.73 and 2 at 4.02 Å)", "Br2": "1 Sc at 2.54 Å and 4 Rb (1 at 3.68, 2 at 3.74 and 1 at 3.77 Å)"}, "shortest_distances_of_other_pairs_Å": {"Sc–Sc": 3.6}, "lowest_mixture_of_other_formulas": [{"formula": "Rb3ScBr6", "space_group": "Pnma", "share_of_atoms": 0.714, "formation_energy_eV_per_atom": -2.027, "structure_is_by_analogy": true}, {"formula": "ScBr3", "space_group": "R-3", "share_of_atoms": 0.286, "formation_energy_eV_per_atom": -1.954, "structure_is_by_analogy": true}], "energy_above_that_mixture_meV_per_atom": -11}, "structure": {"cell": {"a": 7.469, "c": 18.857}, "sites": [["Rb", "2b", 0, 0, 0.25], ["Rb", "4f", "1/3", "2/3", 0.0724], ["Sc", "4f", "1/3", "2/3", 0.6546], ["Br", "6h", 0.5046, 0.0092, 0.25], ["Br", "12k", 0.1652, 0.3304, 0.5852]], "relaxed_in": "r²SCAN+rVV10", "before_relaxation": {"source": "a calculated one from the Materials Project", "space_group": "P6_3/mmc", "cell": {"a": 7.586, "c": 19.288}, "sites": [["Rb", "2b", 0, 0, 0.25], ["Rb", "4f", "1/3", "2/3", 0.0685], ["Sc", "4f", "1/3", "2/3", 0.6559], ["Br", "6h", 0.5073, 0.0146, 0.25], ["Br", "12k", 0.167, 0.334, 0.5873]]}}, "notes_on_the_results": {"notes": ["Through its 6 Br, Sc shares a face with 1 Sc. That count leaves out Rb.", "No moments survive from a start with parallel spins.", "The band gap is direct, at Γ."], "on_the_method": {"known_error": "On compounds with a large volume per atom in our tests, it missed measured formation enthalpies by 0.06 eV per atom and volumes by 1.7% on average. Its competing phases and elements may have used any of our builds. Put on one zero, their energies agreed within 0.13 meV per atom in nine of ten, but about one magnetic run in fifty ended in another state."}}, "run_times": {"relaxation_and_ground_state": ["The learned potential PET-MAD, first guess at the structure, which DFT may not use (28 atoms): 14 s on 4 vCPUs (AMD EPYC).", "r²SCAN+rVV10 single point, 2 runs (28 atoms): 10 s (50 k-points) and 20 s (18 k-points, spin-polarised) on 16 vCPUs (Intel Xeon).", "r²SCAN+rVV10 relaxation (28 atoms, 18 k-points, 7 steps): 24 s on 16 vCPUs (Intel Xeon).", "r²SCAN+rVV10 single point with band energies, 2 runs (28 atoms, 18 k-points): 6 s (bands at 3 k-points) and 22 s (bands at 26 k-points) on 16 vCPUs (Intel Xeon).", "Together these used 23 vCPU-minutes."]}}